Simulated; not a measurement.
{"formula": "Nb4Mn2In5", "space_group": "P2/m", "property": "orbital make-up of the electronic states", "method": {"name": "r²SCAN, with Löwdin's projections of the states", "program": "our DFT code", "known_error": "In our tests on 61 crystals, our DFT code and VASP agreed within 0.05 eV on a centre and 1 point on a share nine times in ten, but another choice of orbitals often changes a share by 10 to 60% of itself, and typically moves a centre by 0.1 eV, or by 0.3 for an early metal's d and 0.7 for a metal's p."}, "notes": ["Our DFT code projects the states on free atoms' orbitals, made orthogonal by Löwdin's method, and our own script averages over energy, so counts and shares are approximate.", "A shell's centre is the mean energy of the middle 80% of its filled states, over all its element's atoms, and its marks are the means around their 10% and 90% points. Its count includes its share of the bonds, so a formally empty shell has one too.", "Energies are from the Fermi level, and states are counted down to −12 eV, or −17 for Nb 4d, In 5s and In 5p. A shell may have gaps between its marks, so its centre is a mean and needn't be a level. Weight in a distant band can pull a mark far out, and the centre too.", "Densities of states are of both spins, and are converged to about 5%, except beside narrow peaks and in dips. Those at the Fermi level are averaged over about 0.1 eV, so beside a steep edge they take in its tail.", "The rest of the states lies in shells that aren't named, such as most elements' outer s, or in no orbital, as between the atoms. Most metals' empty p shells aren't projected on, so their neighbours' counts and shares take in part of that weight.", "These states are calculated without spin–orbit coupling, which would split In 5p.", "The remaining notes are on the crystal's structure and ground state.", "r²SCAN can give a metal moments that are too large, or that the real one lacks, and can choose the wrong order."], "values": {"filled_shells": {"Nb 4d": {"electrons_per_atom": 4.4, "centre_eV": -2.32, "lower_mark_eV": -4.8, "upper_mark_eV": -0.6}, "Mn 3d": {"electrons_per_atom": 5.8, "centre_eV": -2.19, "lower_mark_eV": -3.8, "upper_mark_eV": -0.6}, "In 5s": {"electrons_per_atom": 1.0, "centre_eV": -6.33, "lower_mark_eV": -9.0, "upper_mark_eV": -2.6}, "In 5p": {"electrons_per_atom": 2.1, "centre_eV": -3.39, "lower_mark_eV": -7.4, "upper_mark_eV": -0.9}}, "states_at_the_fermi_level_per_eV_per_atom": 0.43, "mean_states_per_eV_per_atom_in_ranges_from_the_fermi_level": {"−1.5 to 0 eV": 0.67, "−0.3 to 0 eV": 0.46, "0 to 0.3 eV": 0.5, "0 to 1.5 eV": 0.82}, "shares_at_the_fermi_level_percent": {"Nb 4d": 54, "Mn 3d": 26, "In 5p": 14, "In 5s": 2, "the rest": 4}, "states_at_the_fermi_level_per_eV_per_atom_of_its_element": {"Nb 4d": 0.63, "Mn 3d": 0.62, "In 5s": 0.02, "In 5p": 0.13}}, "structure": {"cell": {"a": 7.356, "b": 3.164, "c": 8.952, "beta": 95.56}, "sites": [["Nb", "2m", 0.2967, 0, 0.5633], ["Nb", "2m", 0.3123, 0, 0.1615], ["Mn", "2n", 0.4247, 0.5, 0.3657], ["In", "1b", 0, 0.5, 0], ["In", "2n", 0.0388, 0.5, 0.3347], ["In", "2n", 0.3454, 0.5, 0.8614]], "relaxed_in": "r²SCAN", "starting_structure": "a calculated one from the Alexandria database"}, "ground_state": {"method": "r²SCAN", "program": "our DFT code", "energy_above_hull_meV_per_atom": 107, "magnetic_order": "antiferromagnetic"}, "notes_on_the_results": {"notes": ["Within 1.5 eV of the Fermi level the density of states, per eV and atom and averaged over about 0.1 eV, is highest (1.08) at +1.05 eV. Within 1.5 eV of the Fermi level it is lowest (0.43) at the Fermi level."]}, "run_times": {"this_property": ["Our DFT code, r²SCAN single point with density of states (22 atoms, 132 k-points, 840-point k-mesh for the density of states, spin-polarised): 6.9 min on 16 vCPUs (AMD EPYC)."]}}